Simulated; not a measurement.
{"formula": "Cs(C2HO4)(C2H2O4)·2H2O", "space_group": "P-1", "property": "effective masses", "method": {"name": "r²SCAN+rVV10 without spin–orbit coupling or phonons, as the bare bands' conductivity masses, averaged over each edge's carriers at 300 K", "program": "The DFT code and BoltzTraP2 26.3.1"}, "notes": ["A carrier's mass is the harmonic mean over directions.", "The distance to the next band is the least at one k-point, among the states within 0.1 eV of the edge.", "A density-of-states mass gives the effective density of states at 300 K, and can lie under the conductivity mass where a band isn't parabolic.", "Values are capped at 50 mₑ. A heavier mass is only rough, and the interpolation's noise can make it far too light.", "Coordinates of k are in the reciprocal axes of the conventional cell.", "The remaining notes are on the crystal's structure and ground state.", "The gap in r²SCAN+rVV10 is typically 20 to 30% too narrow, by our tests."], "caution": "Some of these results are doubtful; see the notes after them.", "structure": {"cell": {"a": 5.985, "b": 7.366, "c": 10.593, "alpha": 95.98, "beta": 99.09, "gamma": 92.56}, "sites": [["Cs", "2i", 0.1682, 0.1547, 0.2831], ["H", "2i", 0.0787, 0.3109, 0.9206], ["H", "2i", 0.1483, 0.7943, 0.0673], ["H", "2i", 0.159, 0.6533, 0.2477], ["H", "2i", 0.2469, 0.213, 0.616], ["H", "2i", 0.273, 0.0015, 0.5799], ["H", "2i", 0.3291, 0.575, 0.7696], ["H", "2i", 0.3606, 0.0808, 0.765], ["C", "2i", 0.2577, 0.6825, 0.4342], ["C", "2i", 0.2762, 0.5755, 0.5537], ["C", "2i", 0.4102, 0.994, 0.9391], ["C", "2i", 0.4963, 0.4505, 0.0603], ["O", "2i", 0.0658, 0.7404, 0.1281], ["O", "2i", 0.193, 0.5799, 0.3254], ["O", "2i", 0.228, 0.9094, 0.9324], ["O", "2i", 0.2264, 0.0912, 0.6445], ["O", "2i", 0.2577, 0.4057, 0.5352], ["O", "2i", 0.3019, 0.8475, 0.4451], ["O", "2i", 0.3107, 0.6754, 0.66], ["O", "2i", 0.3295, 0.5026, 0.8512], ["O", "2i", 0.3394, 0.3409, 0.0656], ["O", "2i", 0.4795, 0.0811, 0.851]], "relaxed_in": "r²SCAN+rVV10", "starting_structure": "a measured one from the Crystallography Open Database"}, "values": {"electron_mass_mₑ": 5.6, "electron_masses_by_direction_mₑ": {"along b": 2.0, "at 4° from a": 24, "normal to the ab plane": "over 50"}, "electron_density_of_states_mass_mₑ": 7.6, "effective_density_of_conduction_states_at_300_K_per_cm3": 5.3e+20, "conduction_bottom_at": "zone-boundary point k = (0.5, 0, −0.5)", "distance_to_the_next_conduction_band_eV": 0.3, "hole_mass_mₑ": 21, "hole_masses_by_direction_mₑ": {"at 6° from [01−1]": 9.4, "at 22° from [111]": 35, "at 27° from a": "over 50"}, "hole_density_of_states_mass_mₑ": 13, "effective_density_of_valence_states_at_300_K_per_cm3": 1.1e+21, "valence_top_at": "zone-boundary point k = (0.5, 0, 0)", "distance_to_the_next_valence_band_eV": 0.0}, "ground_state": {"method": "r²SCAN+rVV10", "program": "dft", "energy_above_hull_meV_per_atom": 53, "magnetic_order": "none"}, "notes_on_the_results": {"notes": ["The conduction band comes within 0.02 eV of its bottom at the zone-boundary point k = (0.5, 0, 0) too.", "Electrons, whose edge lies at the zone-boundary point k = (0.5, 0, −0.5): 2.00 mₑ along b, 24.4 at 4° from a and 9000 normal to the ab plane, with a harmonic mean of 5.55. Their band comes within 0.02 eV of that edge at the zone-boundary point k = (0.5, 0, 0), where the gap counts as direct. Their density-of-states mass, with all bands and valleys, is 7.61 mₑ. At the edge's own wavevector, the next band lies 0.53 eV higher. Among the states within 0.1 eV of the edge, that vertical distance falls to about 0.30 eV.", "Holes, whose edge lies at the zone-boundary point k = (0.5, 0, 0): 9.43 mₑ at 6° from [01−1], 34.6 at 22° from [111] and 99 at 27° from a, with a harmonic mean of 20.7. Their density-of-states mass, with all bands and valleys, is 12.6 mₑ. At the edge's own wavevector, the next band lies 0.07 eV lower. Among the states within 0.1 eV of the edge, that vertical distance falls to zero.", "The remaining notes are on the crystal's structure and ground state.", "Its volume ends 7% smaller than in the measured structure from which it began."], "on_the_method": {"known_error": "We have no test on bands as narrow as its electrons' and holes', whose masses depend strongly on the functional, and whose real carriers often hop as small polarons."}}, "run_times": {"this_property": ["r²SCAN+rVV10 single point with band energies, 4 runs (44 atoms, 24 k-points): from 15 s (bands at 61 k-points) to 40 s (bands at 320 k-points) on 16 vCPUs (AMD EPYC), summing to 2.1 min.", "BoltzTraP2, band interpolation and Boltzmann transport (44 atoms, 7 bands, 328 irreducible k-points): 4 s on 4 vCPUs (AMD EPYC).", "Together these used 33 vCPU-minutes."]}}